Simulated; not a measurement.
{"series": "Ru(CH2CHCHCH)(PhEt)* (PhEt is ethylbenzene, C8H10), on the clean faces of conductors", "what_changes": "the face", "about": "These values are gathered from the members' own records, and the series may have further members that aren't given here. A pair of members is compared in the methods that have both. The methods disagree on it if two put it in opposite orders, each by more than any stated margin, and it's otherwise too close to tell if one is within that margin. Signs are counted likewise. A percentage is null where the mean size is within the margin. Agreement between methods doesn't show that they're right.", "quantities": [{"quantity": "the energy of Ru(solid) + 12 CH4(g) → Ru(CH2CHCHCH)(PhEt)* + 16.5 H2(g), in eV", "methods_and_checks": ["Plane-wave PAW DFT. rev-vdW-DF2 made the structures and vibrations, from starts that learned potentials proposed, and r²SCAN+rVV10, optB88-vdW and RPBE are single points on those structures. optB88-vdW is close kin to rev-vdW-DF2, so their agreement shows little, and RPBE has no dispersion, so it binds large fragments too weakly. A star marks what is adsorbed. Each fragment is alone in its cell on a clean face, where a film that grows is crowded and rough. Energies are electronic, with no zero-point energy unless they say so. Against 9 binding energies of H, O and small molecules on Ru, Rh and Ir, derived from measurements, the mean absolute error was 0.33 eV (29% of the mean size) in rev-vdW-DF2, 0.49 (43%) in r²SCAN+rVV10, 0.33 (29%) in optB88-vdW and 0.29 (25%) in RPBE. In rev-vdW-DF2, all of them were too strong. RPBE's error is mostly that of NH₃ and two alkanes, which it binds too weakly or not at all. In rev-vdW-DF2, 7 differences between them of over 0.2 eV (0.61 on average) were 25% off, and 100% had the right sign. So rev-vdW-DF2 missed our pass mark (0.2 eV and 25%, with differences under 50% off and 85% right in sign). Trends between faces are barely tested. No measured case had a halogen, a precursor or a large ligand, or was on Mo or a compound. In all 26 whole reactions that were checked against tabulated enthalpies (of metal halides, carbonyls and RuO₄), all four methods put the way from the gaseous precursor to the film too far uphill, by a mean 1.6 to 1.9 eV a molecule (47% to 57% of the mean size). Their spread doesn't show this error, and how it's shared among the steps is unknown."], "members": [{"member": "Ru(0001)", "rev-vdW-DF2": 9.45, "r²SCAN+rVV10": 10.55, "optB88-vdW": 9.47, "RPBE": 13.55}, {"member": "Ru(10-11)", "rev-vdW-DF2": 8.66, "r²SCAN+rVV10": 9.61, "optB88-vdW": 8.78, "RPBE": 13.18}, {"member": "Ru(10-15)", "note": "It has a ring that lies on the slab, and holds its Ru by only one carbon, so it's well on the way to splitting.", "rev-vdW-DF2": 7.55, "r²SCAN+rVV10": 8.4, "optB88-vdW": 7.74, "RPBE": 12.19}], "agreement": {"margin": 0.05, "all methods but RPBE": {"on_each_member's_sign": {"agree": 3, "disagree": 0}, "on_each_pair's_order": {"agree": 3, "disagree": 0}}, "all methods": {"on_each_member's_sign": {"agree": 3, "disagree": 0}, "on_each_pair's_order": {"agree": 3, "disagree": 0}}, "r²SCAN+rVV10 against rev-vdW-DF2": {"on_each_member's_sign": {"agree": 3, "disagree": 0}, "on_each_pair's_order": {"agree": 3, "disagree": 0}, "mean_difference": 0.967, "mean_absolute_difference_as_percent_of_the_mean_size": 11.3, "mean_absolute_difference_in_changes_between_members_as_percent_of_their_mean_size": 13.2}, "optB88-vdW against rev-vdW-DF2": {"on_each_member's_sign": {"agree": 3, "disagree": 0}, "on_each_pair's_order": {"agree": 3, "disagree": 0}, "mean_difference": 0.11, "mean_absolute_difference_as_percent_of_the_mean_size": 1.3, "mean_absolute_difference_in_changes_between_members_as_percent_of_their_mean_size": 8.9}, "RPBE against rev-vdW-DF2": {"on_each_member's_sign": {"agree": 3, "disagree": 0}, "on_each_pair's_order": {"agree": 3, "disagree": 0}, "mean_difference": 4.42, "mean_absolute_difference_as_percent_of_the_mean_size": 51.7, "mean_absolute_difference_in_changes_between_members_as_percent_of_their_mean_size": 28.4}}}]}